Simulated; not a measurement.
{"formula": "Ba2Si", "space_group": "Pnma", "property": "spin–orbit splittings at the band edges", "method": {"name": "r²SCAN with spin–orbit coupling", "program": "dft", "known_error": "In our tests on 11 semiconductors with no atom heavier than tellurium, r²SCAN's split-off energies were typically 5% under the measured ones (in Carrier and Wei, arXiv:cond-mat/0403409), while its gaps are usually too narrow, and its spin splittings have had only one test against measurement (Sakano et al., arXiv:1205.3005)."}, "notes": ["The bands, and so the gap, were made self-consistent with spin–orbit coupling, with no atom moved.", "The crystal has an inversion, which with time reversal keeps every level twofold, so no band's spins are split."], "caution": "The crystal's structure or ground state is in some doubt; see the notes after the results.", "values": {"r²SCAN_gap_without_the_coupling_eV": 0.16, "r²SCAN_gap_with_the_coupling_eV": 0.16, "valence_top_at": "Γ", "conduction_bottom_at": "Γ", "valence_spin_splitting_meV": 0, "valence_spin_splitting_coefficient_α_eV_Å": 0, "conduction_spin_splitting_meV": 0, "conduction_spin_splitting_coefficient_α_eV_Å": 0}, "structure": {"cell": {"a": 8.465, "b": 5.411, "c": 10.12}, "sites": [["Ba", "4c", 0.0189, 0.25, 0.1715], ["Ba", "4c", 0.1464, 0.25, 0.5835], ["Si", "4c", 0.2492, 0.25, 0.9003]], "relaxed_in": "r²SCAN", "starting_structure": "a calculated one from the Materials Project"}, "ground_state": {"method": "r²SCAN", "program": "dft", "energy_above_hull_meV_per_atom": 0, "magnetic_order": "none"}, "notes_on_the_results": {"notes": ["Without the coupling, neither edge is a threefold level that lies clear of the other bands, so no split-off energy is given.", "The remaining notes are on the crystal's structure and ground state.", "In r²SCAN, a gap as narrow as this crystal's is often half the real one, or less."]}, "run_times": {"this_property": ["r²SCAN+SOC single point with band energies (12 atoms, 32 k-points, with a search for the band edges): 2.0 min on 16 vCPUs (AMD EPYC)."]}}